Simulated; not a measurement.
{"formula": "Ba2Bi2O5", "space_group": "P2_1/c", "property": "Seebeck coefficient against doping and temperature", "of": {"carriers": "electrons"}, "method": {"name": "Boltzmann equation at a constant relaxation time, on HSE06's bands with spin–orbit coupling, as our own script fitted them to its levels and r²SCAN's", "program": "The DFT code and BoltzTraP2 26.3.1", "known_error": "In our only tests with gaps over 1 eV in r²SCAN, on three oxides and TiCoSb, whose gaps reach 2.2 eV, it fell short of all 14 measured coefficients, typically by a third."}, "notes": ["BoltzTraP2 interpolated the bands from 187 k-points that symmetry leaves distinct, and misses further points near the edges by about 1 meV.", "Each mass is that of one parabolic band with as many electrons and the same conductivity or Seebeck coefficient.", "The values without an axis are for grains of all orientations side by side. In so low a symmetry the axes are the conductivity's principal ones, which are found anew at each doping and temperature.", "While one sign of carrier conducts, the coefficient depends on how the relaxation time changes with energy, and not on its length. The second set of values has scattering in proportion to the density of states, which in doped crystals missed measurements by more, nearly always falling short, and sometimes had the wrong sign.", "The highest power factor is sought among the dopings of 10¹⁷ to 10²¹ per cm³ that give the coefficient the carriers' own sign, and leave the Fermi level within 0.5 eV of the gap.", "Doping only moves the Fermi level in the static crystal's bands, which is crude at 10²¹ per cm³. Phonon drag and polarons are left out, and whether the crystal can be so doped or so heated isn't calculated.", "The remaining notes are on the crystal's structure and ground state.", "With spin–orbit coupling a gap in r²SCAN is usually too narrow, so it needn't be nearer the real one than the gap without."], "structure": {"cell": {"a": 7.415, "b": 7.545, "c": 6.166, "beta": 100.36}, "sites": [["Ba", "4e", 0.3662, 0.0758, 0.2245], ["Bi", "4e", 0.1295, 0.6199, 0.2298], ["O", "2a", 0, 0, 0], ["O", "4e", 0.3091, 0.7316, 0.961], ["O", "4e", 0.3139, 0.0875, 0.7569]], "relaxed_in": "r²SCAN", "starting_structure": "a calculated one from the Materials Project"}, "values": {"net_doping_per_cm3": [1e+18, 1e+19, 1e+20, 1e+21], "seebeck_coefficient_microvolt_per_K": {"300 K": [-430, -237, -83, -20], "600 K": [-523, -326, -148, -37], "900 K": [-578, -381, -194, -55]}, "seebeck_coefficient_with_scattering_by_density_of_states_microvolt_per_K": {"300 K": [-377, -189, -49, 3], "600 K": [-466, -271, -97, 5], "900 K": [-517, -320, -134, -1]}, "seebeck_coefficient_by_axis_microvolt_per_K": {"best conducting": {"300 K": [-432, -239, -86, -27], "600 K": [-527, -331, -153, -50], "900 K": [-587, -390, -204, -71]}, "second": {"300 K": [-427, -234, -80, -21], "600 K": [-515, -319, -147, -31], "900 K": [-577, -380, -193, -43]}, "third": {"300 K": [-429, -237, -83, 3], "600 K": [-522, -326, -138, -3], "900 K": [-563, -366, -176, -14]}}, "conductivity_over_relaxation_time_1e18_per_ohm_m_s": {"300 K": [0.046, 0.45, 4.2, 26], "600 K": [0.042, 0.42, 4.0, 25], "900 K": [0.039, 0.38, 3.6, 24]}, "conductivity_over_relaxation_time_by_axis_1e18_per_ohm_m_s": {"best conducting": {"300 K": [0.065, 0.64, 6.1, 45], "600 K": [0.061, 0.61, 5.8, 44], "900 K": [0.057, 0.57, 5.5, 42]}, "second": {"300 K": [0.037, 0.37, 3.3, 21], "600 K": [0.033, 0.33, 3.1, 19], "900 K": [0.03, 0.3, 2.8, 18]}, "third": {"300 K": [0.036, 0.36, 3.3, 13], "600 K": [0.033, 0.33, 3.0, 12], "900 K": [0.029, 0.28, 2.6, 11]}}, "fermi_level_above_the_conduction_band_bottom_eV": {"300 K": [-0.06, 0.0, 0.12, 0.44], "600 K": [-0.19, -0.06, 0.1, 0.43], "900 K": [-0.33, -0.15, 0.06, 0.41]}, "conductivity_mass_in_electron_masses": {"300 K": [0.61, 0.62, 0.67, 1.1], "600 K": [0.66, 0.67, 0.71, 1.1], "900 K": [0.73, 0.73, 0.77, 1.2]}, "seebeck_mass_in_electron_masses": {"300 K": [0.61, 0.61, 0.63, 0.67], "600 K": [0.63, 0.63, 0.64, 0.63], "900 K": [0.64, 0.65, 0.66, 0.62]}, "highest_power_factor_over_relaxation_time_1e10_W_per_m_K2_s": {"300 K": 3.2, "600 K": 8.7, "900 K": 14}, "doping_at_that_power_factor_per_cm3": {"300 K": 4e+19, "600 K": 1e+20, "900 K": 2e+20}, "seebeck_coefficient_at_that_power_factor_microvolt_per_K": {"300 K": -133, "600 K": -140, "900 K": -150}, "gap_of_these_bands_eV": 2.81}, "ground_state": {"method": "r²SCAN", "program": "dft", "energy_above_hull_meV_per_atom": 0, "magnetic_order": "none"}, "notes_on_the_results": {"notes": ["The bands are r²SCAN's, corrected by a fit to HSE06's own levels at 36 k-points. Near the edges the fit misses a point that is left out of it by about 2 meV, on average.", "The bands have a gap of 2.81 eV, against a gap of 2.21 eV in r²SCAN with spin–orbit coupling.", "Within 0.3 eV of their bottom, the conduction bands have minima at the zone-boundary point k = (0.5, 0, 0) (one valley). Here k is in the reciprocal axes of the conventional cell. Valleys with a barrier of under 15 meV between them count as one.", "The remaining notes are on the crystal's structure and ground state.", "Without spin–orbit coupling, a wide gap in r²SCAN of an oxide of Bi is typically within about 10% of the measured edge of absorption."]}, "run_times": {"this_property": ["r²SCAN+SOC single point with band energies, 6 runs (18 atoms, 36 k-points): from 66 s (bands at 34 k-points) to 5.8 min (bands at 68 k-points) on 16 vCPUs (AMD EPYC), summing to 18 min.", "Gaussian-process model of a hybrid's correction to the bands, 3 runs: 1 s each on 4 vCPUs (Intel Xeon), summing to 3 s.", "HSE06+SOC single point with band energies, 3 runs (18 atoms, 12 k-points, light settings): from 6.8 min (bands at 9 k-points) to 8.8 min (bands at 12 k-points) on 32 vCPUs (AMD EPYC), summing to 22 min.", "BoltzTraP2, band interpolation and Boltzmann transport (18 atoms, 6 bands, 187 irreducible k-points): 3 s on 4 vCPUs (Intel Xeon).", "BoltzTraP2, band interpolation and search for valleys (18 atoms, 6 bands, 187 irreducible k-points): 2 s on 4 vCPUs (Intel Xeon).", "Together these used 17 vCPU-hours."]}}